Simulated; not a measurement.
{"formula": "HoVO4", "space_group": "I4_1/amd", "property": "the elastic constants, and the bulk, shear and Young's moduli, in a hybrid", "method": {"name": "small strains in a hybrid, starting from the crystal as relaxed in B3LYP", "program": "dft", "run_in": "B3LYP", "as_run": ["The DFT code strained the relaxed crystal in B3LYP. Its stresses are corrected for a coarse k-mesh by runs of r²SCAN."], "in_general": "The crystal is strained slightly along each independent direction, in the hybrid that relaxed it and its own magnetic order. Each cell's atoms are relaxed on a coarse k-mesh, and r²SCAN's change of stress on a fine one corrects for that, except in a magnetic or correlated insulator, or where a strain nearly closes r²SCAN's gap. The moduli are Hill's means at 0 K. The DFT code relaxes the crystal and each strained cell's atoms, and gives the stresses. Our own scripts combine them and fit the constants.", "caveats": ["Our PAW files hold the 4f electrons of Ho in the core, as those of a trivalent ion, so its 4f moments and levels are left out unless a method treats that shell by name."]}, "notes": ["The DFT code strained the relaxed crystal in B3LYP. Its stresses are corrected for a coarse k-mesh by runs of r²SCAN."], "caution": "Some of these results are doubtful; see the notes after them.", "structure": {"origin_choice": 2, "cell": {"a": 7.149, "c": 6.299}, "sites": [["Ho", "4a", 0, 0.75, 0.125], ["V", "4b", 0, 0.25, 0.375], ["O", "16h", 0, 0.0665, 0.2019]], "relaxed_in": "B3LYP", "starting_structure": "a measured one from the Crystallography Open Database"}, "values": {"bulk_modulus_in_GPa": 136, "shear_modulus_in_GPa": 55, "Young's_modulus_in_GPa": 146}, "notes_on_the_results": {"notes": ["Elastic constants in GPa (atoms relaxed under strains of about 1%, x along a and y in the plane of a and b): C₁₁ = 246, C₁₂ = 45.9, C₁₃ = 87.2, C₃₃ = 316, C₄₄ = 49.9, C₆₆ = 21.7.", "A polycrystal, by Hill's mean: bulk modulus 136 GPa, shear modulus 55.1 GPa, Young's modulus 146 GPa, Poisson's ratio 0.32. The crystal is so anisotropic that the mean is only a rough guide, since Reuss's and Voigt's bounds put the shear modulus between 46.7 and 63.5 GPa.", "Held at B3LYP's lattice and not its own, and with its atoms relaxed, r²SCAN gives a bulk modulus of 130 GPa and a shear modulus of 54.3 GPa."]}, "run_times": {"this_calculation": ["r²SCAN relaxation in a fixed cell for the elastic constants (12 atoms, 5×5×5 k-mesh, 4 steps): 10 s on 4 vCPUs (AMD EPYC).", "r²SCAN relaxation in a fixed cell for the elastic constants, 4 runs (12 atoms, 5×5×5 k-mesh): from 6 s (4 steps) to 11 s (5 steps) on 16 vCPUs (AMD EPYC), summing to 35 s.", "B3LYP relaxation in a fixed cell for the elastic constants, 4 runs (12 atoms, 3×3×3 k-mesh, 3 steps): 29 s to 1.9 min each on 16 vCPUs, summing to 4.0 min.", "r²SCAN single point for the elastic constants, 8 runs (12 atoms): from 8 s (3×3×3 k-mesh) to 17 s (5×5×5 k-mesh) on 4 vCPUs (AMD EPYC), summing to 99 s.", "Together these used 81 vCPU-minutes."]}}